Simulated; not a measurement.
{"formula": "SrAs2O6", "space_group": "C2/c", "property": "relaxed structure and formation energy", "method": {"name": "r²SCAN", "program": "dft", "known_error": "On oxides and halides in our tests, it missed measured formation enthalpies by 0.07 eV per atom and volumes by 1% on average. Its competing phases and elements may have used any of our builds. Put on one zero, their energies agreed within 0.13 meV per atom in nine of ten, but about one magnetic run in fifty ended in another state."}, "notes": ["A learned potential took the relaxation's first steps, and DFT finished it. No distortion of lower symmetry was looked for, except any that an order of spins or orbitals brings, so the crystal may be unstable against one.", "The hull is built from a list of measured and predicted phases of these elements, in the same method. Most of those were relaxed by a learned potential and then loosely by DFT, which in a few left the potential's cell as it was.", "A label such as As1 counts that element's sites, in the structure's order.", "The formation energy is relative to fcc Sr (ferromagnetic in r²SCAN, unlike the real metal; the moments lower that metal by about 8 meV per Sr atom), black As (not its usual form) and O₂ molecules.", "The gap in r²SCAN is typically 20 to 30% too narrow, by our tests."], "values": {"formation_energy_eV_per_atom": -1.894, "energy_above_hull_meV_per_atom": 40, "cohesive_energy_eV_per_atom": 4.62, "band_gap_eV": 3.69, "gap_is_direct": true, "least_direct_gap_eV": 3.69, "density_g_per_cm3": 4.73, "volume_Å3_per_atom": 13.0, "magnetic_order": "none", "dimensions_of_bonding": 3, "is_polar": false, "nearest_neighbours_Å": {"As–O": 1.65, "Sr–O": 2.58}, "neighbours": {"Sr": "8 O (2 at 2.58, 4 at 2.64 and 2 at 2.75 Å) [2 more O at 3.45 Å]", "As1": "6 O (2 at 1.82, 2 at 1.84 and 2 at 1.88 Å) [AsO₆ octahedron, angles 80 to 100°]", "As2": "4 O (2 at 1.65 and 2 at 1.77 Å)", "O1": "1 As at 1.65 Å and 2 Sr at 2.58 and 2.64 Å", "O2": "2 As at 1.82 and 1.84 Å (98° apart) and 1 Sr at 2.75 Å", "O3": "2 As at 1.77 and 1.88 Å (96° apart) and 1 Sr at 2.64 Å"}, "lowest_mixture_of_other_formulas": [{"formula": "Sr2As2O7", "space_group": "C2/m", "share_of_atoms": 0.611, "formation_energy_eV_per_atom": -2.242, "structure_is_by_analogy": true}, {"formula": "As2O5", "space_group": "P2_12_12_1", "share_of_atoms": 0.389, "formation_energy_eV_per_atom": -1.209, "structure_is_from": "the Materials Project"}], "energy_above_that_mixture_meV_per_atom": -54}, "structure": {"cell": {"a": 7.177, "b": 17.461, "c": 4.956, "beta": 131.12}, "sites": [["Sr", "4e", 0, 0.1477, 0.25], ["As", "4e", 0, 0.5346, 0.25], ["As", "4e", 0, 0.6906, 0.25], ["O", "8f", 0.1582, 0.2668, 0.6578], ["O", "8f", 0.1889, 0.4677, 0.621], ["O", "8f", 0.1931, 0.3829, 0.0587]], "relaxed_in": "r²SCAN", "before_relaxation": {"source": "a guess, made by putting other elements into another crystal's structure, and relaxing or resizing it with learned potentials", "space_group": "C2/c", "cell": {"a": 7.162, "b": 17.452, "c": 4.947, "beta": 130.73}, "sites": [["Sr", "4e", 0, 0.1476, 0.25], ["As", "4e", 0, 0.5349, 0.25], ["As", "4e", 0, 0.6908, 0.25], ["O", "8f", 0.1583, 0.2665, 0.6567], ["O", "8f", 0.1886, 0.4676, 0.6187], ["O", "8f", 0.1929, 0.3829, 0.058]]}}, "notes_on_the_results": {"notes": ["Through its 8 O, Sr shares edges with 2 Sr, and corners with 12 As. Through its 6 O, As1 shares edges with 3 As, and corners with 6 Sr. Through its 4 O, As2 shares an edge with 1 As, and corners with 6 Sr.", "The crystal lies 40 meV per atom above another structure of this formula, one from the Materials Project in space group P6_3/mcm. That structure has a formation energy of −1.934 eV per atom and 12.5 Å³ per atom, and is listed with 18 atoms in its primitive cell. On its own mesh of k-points, that structure's gap is 4.4 eV in r²SCAN. The Materials Project or the COD lists a sample in that space group.", "The relaxed crystal is itself among the listed phases, one built by analogy with a form of BaAs₂O₆.", "No moments survive from a start with parallel spins.", "The band gap is direct, at Γ."]}, "run_times": {"relaxation_and_ground_state": ["The learned potential PET-MAD, first guess at the structure, which DFT may not use (18 atoms): 15 s on 4 vCPUs (AMD EPYC).", "r²SCAN single point (18 atoms, 40 k-points, spin-polarised): 21 s on 4 vCPUs (Intel Xeon).", "r²SCAN single point (18 atoms, 189 k-points): 9 s on 16 vCPUs (AMD EPYC).", "r²SCAN relaxation (18 atoms, 40 k-points, 5 steps): 6 s on 16 vCPUs (AMD EPYC).", "r²SCAN single point with band energies (18 atoms, 40 k-points, bands at 116 k-points): 11 s on 16 vCPUs (AMD EPYC).", "r²SCAN single point with band energies (18 atoms, 40 k-points, bands at 5 k-points): 9 s on 4 vCPUs (Intel Xeon).", "Together these used 9.9 vCPU-minutes."]}}